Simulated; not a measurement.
{"formula": "KSn3Br7", "space_group": "C2/m", "property": "Mössbauer parameters", "of": {"nucleus": "119Sn"}, "method": {"name": "r²SCAN+rVV10", "program": "dft", "known_error": "In our tests its isomer shifts missed 27 measured ones by 0.12 mm/s on average, and its splittings were typically a quarter off, and too large for tin(II)."}, "notes": ["The parameters are for atoms at rest. Velocities are for the γ ray of 23.87 keV. The splitting has the sign of eQVzz, for the excited level's tabulated quadrupole moment Q of −132 mb (Stone, IAEA, INDC(NDS)-0833, 2021). A site's number counts its element's sites in the structure's order.", "The isomer shift is against CaSnO₃ or SnO₂, from the density at the nucleus by a straight line that is fitted to the measured shifts of 27 sites. How well it ranks similar crystals hasn't been tested.", "Spin–orbit coupling is left out, which can move the gradients at and beside Sn. In our tests it moved some heavy elements' by next to nothing, and Bi's in Bi₂Se₃ by over half.", "The remaining notes are on the crystal's structure and ground state.", "The gap of a halide in r²SCAN+rVV10 is typically 25 to 35% too narrow, by our tests."], "values": {"sites": {"Sn1": {"isomer_shift_mm_per_s": 4.22, "quadrupole_splitting_mm_per_s": -0.23, "Vzz_1e21_V_per_m2": 2.66, "asymmetry": 0.43, "Vzz_axis": "at 78° to its shortest bond (to Br)"}, "Sn2": {"isomer_shift_mm_per_s": 4.2, "quadrupole_splitting_mm_per_s": -0.45, "Vzz_1e21_V_per_m2": 5.46, "asymmetry": 0.15, "Vzz_axis": "at 90° to its shortest bond (to Br)"}}, "mean_isomer_shift_mm_per_s": 4.21}, "structure": {"cell": {"a": 9.406, "b": 10.955, "c": 7.152, "beta": 106.96}, "sites": [["K", "2a", 0, 0, 0], ["Sn", "2b", 0, 0.5, 0], ["Sn", "4h", 0, 0.2719, 0.5], ["Br", "2c", 0, 0, 0.5], ["Br", "4i", 0.3392, 0, 0.2957], ["Br", "8j", 0.1783, 0.2941, 0.2172]], "relaxed_in": "r²SCAN+rVV10", "starting_structure": "a calculated one from the Alexandria database"}, "ground_state": {"method": "r²SCAN+rVV10", "program": "dft", "energy_above_hull_meV_per_atom": 68, "magnetic_order": "none"}, "notes_on_the_results": {"notes": ["By Löwdin's projections, Sn1's valence shell holds 1.96 s and 1.47 p electrons, of which the p orbital along the axis of Vzz holds 0.47 electrons, and the two across it 0.50 each on average; Sn2's valence shell holds 1.96 s and 1.42 p electrons, of which the p orbital along the axis of Vzz holds 0.44 electrons, and the two across it 0.49 each on average. These counts move charge from anions to cations, so they compare only between sites with like neighbours, and to about 0.03 electron. In our tests an imbalance of under 0.2 electron followed the gradient poorly. In a few test crystals an s electron was worth about +3.6 mm/s of shift, and a p electron −0.4."]}, "run_times": {"this_property": ["r²SCAN+rVV10 single point with electric field gradients (11 atoms, 128 k-points): 12 s on 16 vCPUs (Intel Xeon).", "r²SCAN+rVV10 single point (11 atoms, 128 k-points): 16 s on 16 vCPUs (Intel Xeon).", "Together these used 7.5 vCPU-minutes."]}}